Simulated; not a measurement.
{"formula": "Rb2NiMnS4", "space_group": "Fddd", "property": "magnetocrystalline anisotropy and orbital moments", "method": {"name": "r²SCAN with spin–orbit coupling, in the projected form, by second variation, summed by tetrahedra", "program": "dft", "known_error": "On 20 ferromagnetic metals in our tests, given their measured structures and orders, it had the measured easy direction for 16 and the anisotropy constant within a factor of two for 10, but another order can reverse its sign. r²SCAN has no unique form for spins that can tilt. On 60 random magnets with small cells, in the DFT code but with smearing, older PAW data and coarser k-meshes, the spin–orbit part in its multicollinear form, which we trust less, differed from the projected form's by a median of 21%, and had the other sign for 6. In the projected form, second variation came within 10% of self-consistent runs for 56 of the 58 of those that had both."}, "notes": ["The anisotropy is for 0 K, and includes the dipolar energy. We haven't tested the orbital moments against measurements.", "The remaining notes are on the crystal's structure and ground state.", "Without a U, r²SCAN+rVV10 can turn an insulating sulfide or selenide with moments into a metal, as r²SCAN did GaV₄S₈ in our tests, though most such metals had no gap in HSE06 either.", "r²SCAN+rVV10 can give a metal moments that are too large, or that the real one lacks, and can choose the wrong order."], "values": {"anisotropy_constant_MJ_per_m3": 0.067, "anisotropy_energy_meV_per_magnetic_atom": 0.043, "easy_axis": "b", "hard_axis": "c", "direction_is_clear_of_the_k_point_error": false, "orbital_moments_μB": {"spins along b": {"Ni": 0.076, "Mn": 0.003}, "spins along a": {"Ni": 0.077, "Mn": 0.006}}}, "structure": {"origin_choice": 2, "cell": {"a": 5.416, "b": 12.986, "c": 23.162}, "sites": [["Rb", "16g", 0.125, 0.125, 0.3027], ["Ni", "8a", 0.125, 0.125, 0.125], ["Mn", "8b", 0.125, 0.125, 0.625], ["S", "32h", 0.1223, 0.281, 0.8224]], "relaxed_in": "r²SCAN+rVV10", "starting_structure": "a calculated one from the Alexandria database"}, "ground_state": {"method": "r²SCAN+rVV10", "program": "dft", "energy_above_hull_meV_per_atom": 54, "magnetic_order": "antiferromagnetic"}, "notes_on_the_results": {"notes": ["In the calculated order, spins are opposed in all of the Mn–Ni pairs at 2.71 Å. The real crystal's pattern can be another.", "Spin–orbit coupling is added to the collinear state by second variation. In r²SCAN the spin moments within atomic spheres are Ni ±1.11, Mn ±2.74, S ±0.13 μB. The magnetic atoms are taken to be those of Ni and Mn.", "The easiest direction comes out as b. Spins along a cost 0.043 meV per magnetic atom more, and along c, the hardest, 0.060. The barrier between the first two is K = 0.067 MJ/m³, to within about 0.060 from the k-points and how they are summed. K is too near its error, so which direction is easier isn't settled.", "In meV per magnetic atom, the energy along a less that along b is made of +0.0250 from spin–orbit coupling in second variation with smearing, −0.0050 from removing the smearing and +0.0226 from the dipolar fields between the atoms (without a sample's shape). Half the change in each element's spin–orbit energy is Rb +0.0002, Ni −0.0314, Mn +0.0305, S +0.0279. That splits what two elements cause together equally between them, and would add up to the first part if second order were exact.", "Orbital moments are means over a site's atoms, projected on orthogonalised (Löwdin) atomic orbitals, in second variation, and positive where parallel to the atom's spin.", "The dipolar part is summed over the spin density of the run without spin–orbit coupling. It leaves out each atom's field on itself, taking an atom to be all the points that lie nearest to it. With touching spheres as the atoms, it would be +0.0235 meV per magnetic atom, in place of +0.0226.", "In its projected form, r²SCAN sees the spin density only along the direction that is being tested, so a tilt of the spins away from that direction has no exchange field.", "The finest k-mesh has 1,296 points. The directions' energies are summed on it by tetrahedra, which have no smearing but converge more slowly with the k-mesh. The density, the spin and orbital moments and the elements' shares have a Gaussian smearing of 0.1 eV. The PAW data and the cutoff, of 528 eV, are the defaults of the DFT code."]}, "run_times": {"this_property": ["r²SCAN single point (16 atoms, 162 k-points, spin-polarised): 69 s on 8 vCPUs (Intel Xeon).", "NumPy and SciPy, dipolar sum over the spin density: 11 s on 8 vCPUs (Intel Xeon).", "r²SCAN single point with force-theorem magnetic anisotropy, continued from the converged state (16 atoms, 162 k-points, 1,296-point k-mesh for the non-self-consistent bands, spin-polarised): 8.2 min on 8 vCPUs (Intel Xeon).", "Together these used 77 vCPU-minutes."]}}